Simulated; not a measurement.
{"formula": "Na5SrNbP4", "space_group": "Cc", "property": "orbital make-up of the electronic states", "method": {"name": "r²SCAN, with Löwdin's projections of the states", "program": "our DFT code", "known_error": "In our tests on 61 crystals, our DFT code and VASP agreed within 0.05 eV on a centre and 1 point on a share nine times in ten, but another choice of orbitals often changes a share by 10 to 60% of itself, and typically moves a centre by 0.1 eV, or by 0.3 for an early metal's d and 0.7 for a metal's p."}, "notes": ["Our DFT code projects the states on free atoms' orbitals, made orthogonal by Löwdin's method, and our own script averages over energy, so counts and shares are approximate.", "A shell's centre is the mean energy of the middle 80% of its filled states, over all its element's atoms, and its marks are the means around their 10% and 90% points. Its count includes its share of the bonds, so a formally empty shell has one too.", "Energies are from the valence-band top, and states are counted down to −17 eV. A shell may have gaps between its marks, so its centre is a mean and needn't be a level. Weight in a distant band can pull a mark far out, and the centre too.", "The shares of the highest filled and the lowest empty state are means over any states that are degenerate with them. Those within 0.3 eV can differ, since a flatter band nearby can outweigh that state.", "The rest of the states lies in shells that aren't named, such as most elements' outer s, or in no orbital, as between the atoms. Most metals' empty p shells aren't projected on, so their neighbours' counts and shares take in part of that weight.", "The empty d shell of Sr is projected on for the shares, and not for the counts.", "The d shell of Sr is wide enough to take in part of the neighbours' states, so its weight in the filled states can be too high.", "The remaining notes are on the crystal's structure and ground state.", "The gap in r²SCAN is typically 20 to 30% too narrow, by our tests."], "structure": {"cell": {"a": 9.303, "b": 16.09, "c": 7.354, "beta": 90.26}, "sites": [["Na", "4a", 0, 0.0328, 0], ["Na", "4a", 0.0121, 0.361, 0.3366], ["Na", "4a", 0.2282, 0.4312, 0.8163], ["Na", "4a", 0.288, 0.0708, 0.3445], ["Na", "4a", 0.3035, 0.2681, 0.5011], ["Sr", "4a", 0.2091, 0.2354, 0.0066], ["Nb", "4a", 0.0093, 0.1646, 0.6123], ["P", "4a", 0.004, 0.1686, 0.2873], ["P", "4a", 0.0045, 0.3071, 0.7177], ["P", "4a", 0.2187, 0.0962, 0.7229], ["P", "4a", 0.2937, 0.4031, 0.2088]], "relaxed_in": "r²SCAN", "starting_structure": "a calculated one from the Materials Project"}, "values": {"filled_shells": {"Nb 4d": {"electrons_per_atom": 4.2, "centre_eV": null, "lower_mark_eV": null, "upper_mark_eV": -1.3}, "P 3p": {"electrons_per_atom": 4.4, "centre_eV": -1.33, "lower_mark_eV": -2.4, "upper_mark_eV": -0.2}}, "shares_within_0.3_eV_of_the_valence_band_top_percent": {"P 3p": 90, "Sr 4d": 4, "Nb 4d": 1, "the rest": 4}, "shares_within_0.3_eV_of_the_conduction_band_bottom_percent": {"Nb 4d": 38, "Sr 4d": 27, "P 3p": 16, "the rest": 19}, "shares_of_the_highest_filled_state_percent": {"P 3p": 93, "Sr 4d": 3, "Nb 4d": 1, "the rest": 3}, "shares_of_the_lowest_empty_state_percent": {"Sr 4d": 39, "Nb 4d": 29, "P 3p": 15, "the rest": 18}}, "ground_state": {"method": "r²SCAN", "program": "our DFT code", "energy_above_hull_meV_per_atom": 0, "magnetic_order": "none"}, "notes_on_the_results": {"notes": ["Part of Nb 4d lies far down, among the s bands, which pull its lower mark down to −5.9 eV, and can pull its centre too, which comes out at −2.06 eV, so neither is given as a value."]}, "run_times": {"this_property": ["Our DFT code, r²SCAN single point with density of states, 2 runs (22 atoms, 36 k-points, 392-point k-mesh for the density of states): 83 s to 2.9 min each on 16 vCPUs.", "Of these, the runs added for the analysis of the shells (methods run: r²SCAN) used 47 vCPU-minutes.", "Of these, the runs added for the analysis of the band edges (methods run: r²SCAN) used 22 vCPU-minutes.", "A calculation may also rest on runs that weren't added for it."]}}